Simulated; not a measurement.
{"formula": "SbO2", "space_group": "C2/c", "property": "orbital make-up of the electronic states", "method": {"name": "r²SCAN, with Löwdin's projections of the states", "program": "our DFT code", "known_error": "In our tests on 61 crystals, our DFT code and VASP agreed within 0.05 eV on a centre and 1 point on a share nine times in ten, but another choice of orbitals often changes a share by 10 to 60% of itself, and typically moves a centre by 0.1 eV, or by 0.3 for an early metal's d and 0.7 for a metal's p."}, "notes": ["Our DFT code projects the states on free atoms' orbitals, made orthogonal by Löwdin's method, and our own script averages over energy, so counts and shares are approximate.", "A shell's centre is the mean energy of the middle 80% of its filled states, over all its element's atoms, and its marks are the means around their 10% and 90% points. Its count includes its share of the bonds, so a formally empty shell has one too.", "What a shell has below the lowest energy that is counted, as in the 2s bands of N, O and F, is left out, so its count can be short.", "Energies are from the valence-band top, and states are counted down to −12 eV, or −17 for Sb 5s. A shell may have gaps between its marks, so its centre is a mean and needn't be a level. Weight in a distant band can pull a mark far out, and the centre too.", "The shares of the highest filled and the lowest empty state are means over any states that are degenerate with them. Those within 0.3 eV can differ, since a flatter band nearby can outweigh that state.", "The rest of the states lies in shells that aren't named, such as most elements' outer s, or in no orbital, as between the atoms.", "These states are calculated without spin–orbit coupling, which would split Sb 5p.", "The remaining notes are on the crystal's structure and ground state.", "The gap in r²SCAN is typically 20 to 30% too narrow, by our tests."], "structure": {"cell": {"a": 12.126, "b": 4.864, "c": 5.406, "beta": 104.22}, "sites": [["Sb", "4c", 0.25, 0.25, 0], ["Sb", "4e", 0, 0.2124, 0.25], ["O", "8f", 0.0938, 0.0876, 0.9657], ["O", "8f", 0.1924, 0.4484, 0.6761]], "relaxed_in": "r²SCAN", "starting_structure": "a measured one from the Crystallography Open Database"}, "values": {"filled_shells": {"Sb 5s": {"electrons_per_atom": 1.1, "centre_eV": -6.77, "lower_mark_eV": -9.8, "upper_mark_eV": -0.5}, "Sb 5p": {"electrons_per_atom": 1.3, "centre_eV": -4.43, "lower_mark_eV": -6.8, "upper_mark_eV": -1.2}, "O 2p": {"electrons_per_atom": 5.1, "centre_eV": -3.03, "lower_mark_eV": -7.0, "upper_mark_eV": -1.0}}, "shares_within_0.3_eV_of_the_valence_band_top_percent": {"O 2p": 57, "Sb 5s": 23, "Sb 5p": 18, "the rest": 2}, "shares_within_0.3_eV_of_the_conduction_band_bottom_percent": {"Sb 5s": 33, "O 2p": 28, "Sb 5p": 22, "the rest": 17}, "shares_of_the_highest_filled_state_percent": {"O 2p": 53, "Sb 5s": 27, "Sb 5p": 18, "the rest": 2}, "shares_of_the_lowest_empty_state_percent": {"Sb 5s": 30, "Sb 5p": 27, "O 2p": 24, "the rest": 19}}, "ground_state": {"method": "r²SCAN", "program": "our DFT code", "energy_above_hull_meV_per_atom": 0, "magnetic_order": "none"}, "run_times": {"this_property": ["Our DFT code, r²SCAN single point with density of states (12 atoms, 180 k-points, 1,859-point k-mesh for the density of states): 24 s on 16 vCPUs (AMD EPYC)."]}}